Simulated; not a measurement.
{"formula": "Zr5Ir2", "space_group": "C2/c", "property": "electric field gradients and quadrupole couplings", "method": {"name": "r²SCAN", "program": "dft", "known_error": "These runs use's own PAW data, which differ from the ground state's."}, "notes": ["The gradients are for atoms at rest. Vzz is the tensor's principal value of largest size. A coupling is the size of eQVzz/h, for the isotope's tabulated quadrupole moment Q (Stone, IAEA, INDC(NDS)-0833, 2021). A site's number counts its element's sites in the structure's order.", "Spin–orbit coupling is left out, which can move the gradients at and beside Ir. In our tests it moved some heavy elements' by next to nothing, and Bi's in Bi₂Se₃ by over half."], "caution": "Some of these results are doubtful; see the notes after them.", "values": {"sites": {"Zr1": {"Vzz_1e21_V_per_m2": -5.71, "asymmetry": 0.2, "isotope": "91Zr", "quadrupole_coupling_size_MHz": 24.3, "highest_NQR_line_MHz": 7.24}, "Zr2": {"Vzz_1e21_V_per_m2": -8.57, "asymmetry": 0.43, "isotope": "91Zr", "quadrupole_coupling_size_MHz": 36.5, "highest_NQR_line_MHz": 10.6}, "Zr3": {"Vzz_1e21_V_per_m2": -10.8, "asymmetry": 0.75, "isotope": "91Zr", "quadrupole_coupling_size_MHz": 46.0, "highest_NQR_line_MHz": 12.7}, "Ir": {"Vzz_1e21_V_per_m2": 24.1, "asymmetry": 0.82, "Vzz_axis": "at 52° to its shortest bond (to Zr)", "isotope": "191Ir", "quadrupole_coupling_size_MHz": 475, "highest_NQR_line_MHz": 263}}}, "structure": {"cell": {"a": 15.271, "b": 6.158, "c": 6.467, "beta": 95.28}, "sites": [["Zr", "4e", 0, 0.0547, 0.25], ["Zr", "8f", 0.0919, 0.3794, 0.9402], ["Zr", "8f", 0.2234, 0.067, 0.2966], ["Ir", "8f", 0.1127, 0.2123, 0.5649]], "relaxed_in": "r²SCAN", "starting_structure": "a guess, made by putting other elements into a known structure and scaling its cell"}, "ground_state": {"method": "r²SCAN", "program": "dft", "energy_above_hull_meV_per_atom": 82, "magnetic_order": "none"}, "notes_on_the_results": {"notes": ["By Löwdin's projections in the DFT code, Ir's d orbitals hold 7.94 electrons, and dxy + dx²−y² − (dxz + dyz)/2 − dz² is −0.01, with z along the axis of Vzz. These counts move charge from anions to cations, so they compare only between sites with like neighbours, and to about 0.03 electron. A positive imbalance makes Vzz more positive, but uneven p orbitals, which aren't counted, often outweigh it.", "The gradient at Ir is less sure than the known error says.", "At Zr1, Zr2 and Zr3, a coarser mesh of k-points may change the gradient by up to a quarter, or by 0.04 × 10²¹ V/m² where it is small.", "Where the asymmetry is near 1, Vzz's sign and axis say little."]}, "run_times": {"this_property": ["r²SCAN single point with electric field gradients (14 atoms, 720 k-points): 83 s on 16 vCPUs (Intel Xeon).", "r²SCAN single point with electric field gradients on a coarser k-mesh as a check (14 atoms, 288 k-points): 37 s on 4 vCPUs (Intel Xeon).", "r²SCAN single point (14 atoms, 288 k-points): 37 s on 16 vCPUs (Intel Xeon).", "Together these used 34 vCPU-minutes."]}}